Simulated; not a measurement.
{"series": "Ru(acac)(CO)2* (acac is acetylacetonate, C5H7O2), on the clean faces of conductors", "what_changes": "the face", "about": "These values are gathered from the members' own records, and the series may have further members that aren't given here. A pair of members is compared in the methods that have both. The methods disagree on it if two put it in opposite orders, each by more than any stated margin, and it's otherwise too close to tell if one is within that margin. Signs are counted likewise. A percentage is null where the mean size is within the margin. Agreement between methods doesn't show that they're right.", "quantities": [{"quantity": "the energy of Ru(solid) + 7 CH4(g) + 4 H2O(g) → Ru(acac)(CO)2* + 14.5 H2(g), in eV", "methods_and_checks": ["Plane-wave PAW DFT. rev-vdW-DF2 made the structures and vibrations, from starts that learned potentials proposed, and r²SCAN+rVV10, optB88-vdW and RPBE are single points on those structures. optB88-vdW is close kin to rev-vdW-DF2, so their agreement shows little, and RPBE has no dispersion, so it binds large fragments too weakly. A star marks what is adsorbed. Each fragment is alone in its cell on a clean face, where a film that grows is crowded and rough. Energies are electronic, with no zero-point energy unless they say so. Against 9 binding energies of H, O and small molecules on Ru, Rh and Ir, derived from measurements, the mean absolute error was 0.33 eV (29% of the mean size) in rev-vdW-DF2, 0.49 (43%) in r²SCAN+rVV10, 0.33 (29%) in optB88-vdW and 0.29 (25%) in RPBE. In rev-vdW-DF2, all of them were too strong. RPBE's error is mostly that of NH₃ and two alkanes, which it binds too weakly or not at all. In rev-vdW-DF2, 7 differences between them of over 0.2 eV (0.61 on average) were 25% off, and 100% had the right sign. So rev-vdW-DF2 missed our pass mark (0.2 eV and 25%, with differences under 50% off and 85% right in sign). Trends between faces are barely tested. No measured case had a halogen, a precursor or a large ligand, or was on Mo or a compound. In all 26 whole reactions that were checked against tabulated enthalpies (of metal halides, carbonyls and RuO₄), all four methods put the way from the gaseous precursor to the film too far uphill, by a mean 1.6 to 1.9 eV a molecule (47% to 57% of the mean size). Their spread doesn't show this error, and how it's shared among the steps is unknown."], "members": [{"member": "CsCl-type RuSi(110)", "rev-vdW-DF2": 7.22, "r²SCAN+rVV10": 8.15, "optB88-vdW": 6.84, "RPBE": 10.2}, {"member": "Ru(0001)", "note": "It has a ligand that touches its Ru only by another atom than the usual C, which is 2.64 Å away.", "rev-vdW-DF2": 6.25, "r²SCAN+rVV10": 6.92, "optB88-vdW": 6.0, "RPBE": 9.83}, {"member": "Ru(10-11)", "rev-vdW-DF2": 5.6, "r²SCAN+rVV10": 6.22, "optB88-vdW": 5.3, "RPBE": 8.87}, {"member": "Ru(10-15)", "note": "In DFT 1 of its 5 starts didn't stay whole, and the lowest of those became Ru(acac)(CO)* + CO*, so this minimum may be a high and short-lived one, whose energy is no guide to how strongly the face binds it.", "rev-vdW-DF2": 5.3, "r²SCAN+rVV10": 5.92, "optB88-vdW": 4.96, "RPBE": 8.46}, {"member": "RuAl(100)", "rev-vdW-DF2": 5.46, "r²SCAN+rVV10": 6.64, "optB88-vdW": 4.91, "RPBE": 7.81}, {"member": "RuAl(110)", "rev-vdW-DF2": 6.32, "r²SCAN+rVV10": 7.22, "optB88-vdW": 5.98, "RPBE": 9.34}], "agreement": {"margin": 0.05, "all methods but RPBE": {"on_each_member's_sign": {"agree": 6, "disagree": 0}, "on_each_pair's_order": {"agree": 12, "disagree": 1, "too_close_to_tell": 2}}, "all methods": {"on_each_member's_sign": {"agree": 6, "disagree": 0}, "on_each_pair's_order": {"agree": 12, "disagree": 3}}, "r²SCAN+rVV10 against rev-vdW-DF2": {"on_each_member's_sign": {"agree": 6, "disagree": 0}, "on_each_pair's_order": {"agree": 14, "disagree": 1}, "mean_difference": 0.82, "mean_absolute_difference_as_percent_of_the_mean_size": 13.6, "mean_absolute_difference_in_changes_between_members_as_percent_of_their_mean_size": 30.9}, "optB88-vdW against rev-vdW-DF2": {"on_each_member's_sign": {"agree": 6, "disagree": 0}, "on_each_pair's_order": {"agree": 13, "disagree": 0, "too_close_to_tell": 2}, "mean_difference": -0.36, "mean_absolute_difference_as_percent_of_the_mean_size": 6.0, "mean_absolute_difference_in_changes_between_members_as_percent_of_their_mean_size": 13.6}, "RPBE against rev-vdW-DF2": {"on_each_member's_sign": {"agree": 6, "disagree": 0}, "on_each_pair's_order": {"agree": 13, "disagree": 2}, "mean_difference": 3.06, "mean_absolute_difference_as_percent_of_the_mean_size": 50.8, "mean_absolute_difference_in_changes_between_members_as_percent_of_their_mean_size": 55.8}}}]}